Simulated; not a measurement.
{"formula": "TaNb2MoCo2", "space_group": "Fmm2", "property": "Bader charges", "method": {"name": "r²SCAN, with Bader's analysis of the density", "program": "our DFT code", "known_error": "In our tests on over 100 crystals, our DFT code's and VASP's mean charges of an element differed by 0.01 e in the median, and by about 0.3 e at most, in perchlorates, where our DFT code's match a calculation with all the electrons."}, "notes": ["A Bader charge is not an oxidation state: in a salt it's usually smaller, and in an alloy it also counts how the atoms share the space.", "Our own script averages the atoms' charges, and gives any maximum of the density on a bond between two like atoms of a non-metal or metalloid to those atoms.", "Electrons between the atoms, as in an electride, count as an atom's unless the density has a maximum there.", "The values leave out spin–orbit coupling.", "The remaining notes are on the crystal's structure and ground state.", "r²SCAN puts the magnetic metals Cr, Fe and Co too low in energy beside many of their compounds, so one that has been made can seem unstable, most of all where that element is among its competing phases."], "structure": {"cell": {"a": 4.923, "b": 8.554, "c": 8.527}, "sites": [["Ta", "4a", 0, 0, 0], ["Nb", "8c", 0, 0.1602, 0.3413], ["Mo", "4a", 0, 0, 0.6813], ["Co", "8b", 0.25, 0.25, 0.0916]], "relaxed_in": "r²SCAN", "starting_structure": "a calculated one, made by putting other elements into a structure from the Materials Project or the Crystallography Open Database and relaxing it with the learned potential PET-OMat"}, "values": {"mean_charges_e": {"Ta": 0.77, "Nb": 0.75, "Mo": -0.05, "Co": -1.11}, "mean_basin_volumes_Å3": {"Ta": 15.5, "Nb": 14.9, "Mo": 17.1, "Co": 13.6}}, "ground_state": {"method": "r²SCAN", "program": "our DFT code", "energy_above_hull_meV_per_atom": 82, "magnetic_order": "none"}, "run_times": {"this_property": ["Our DFT code, r²SCAN single point with Bader charges (6 atoms, 10×10×10 k-mesh): 40 s on 4 vCPUs (AMD EPYC)."]}}